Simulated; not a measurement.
{"formula": "MgCo4Al8", "space_group": "I4/mmm", "property": "Bader charges", "method": {"name": "r²SCAN, with Bader's analysis of the density", "program": "our DFT code", "known_error": "In our tests on over 100 crystals, our DFT code's and VASP's mean charges of an element differed by 0.01 e in the median, and by about 0.3 e at most, in perchlorates, where our DFT code's match a calculation with all the electrons."}, "notes": ["Sites are numbered by element in the order of the structure's list, and are given only where an element's atoms differ by 0.05 e or more.", "A range is over the atoms of one site, which the magnetic order or its distortion makes unlike.", "A Bader charge is not an oxidation state: in a salt it's usually smaller, and in an alloy it also counts how the atoms share the space.", "Our own script averages the atoms' charges, and gives any maximum of the density on a bond between two like atoms of a non-metal or metalloid to those atoms.", "Electrons between the atoms, as in an electride, count as an atom's unless the density has a maximum there.", "The remaining notes are on the crystal's structure and ground state.", "r²SCAN puts the magnetic metals Cr, Fe and Co too low in energy beside many of their compounds, so one that has been made can seem unstable, most of all where that element is among its competing phases.", "r²SCAN can give a metal moments that are too large, or that the real one lacks, and can choose the wrong order."], "caution": "The crystal's structure or ground state is in some doubt; see the notes after the results.", "values": {"mean_charges_e": {"Mg": 1.63, "Co": -2.84, "Al": 1.22}, "charges_of_unlike_sites_e": {"Co": {"from": -3.02, "to": -2.65}, "Al1": 1.07, "Al2": 1.37}, "mean_basin_volumes_Å3": {"Mg": 5.9, "Co": 23.4, "Al": 9.8}}, "structure": {"cell": {"a": 8.393, "c": 5.052}, "sites": [["Mg", "2a", 0, 0, 0], ["Co", "8f", 0.25, 0.25, 0.25], ["Al", "8i", 0.3349, 0, 0], ["Al", "8j", 0.2751, 0.5, 0]], "relaxed_in": "r²SCAN", "starting_structure": "a guess, made by putting other elements into a known structure and scaling its cell"}, "ground_state": {"method": "r²SCAN", "program": "our DFT code", "energy_above_hull_meV_per_atom": 92, "magnetic_order": "ferromagnetic"}, "notes_on_the_results": {"notes": ["The remaining notes are on the crystal's structure and ground state.", "In its magnetic order, a distortion strains the crystal by up to 0.2% and shifts atoms by up to 0.02 Å, which is averaged out in the structure that is given."]}, "run_times": {"this_property": ["Our DFT code, r²SCAN single point with Bader charges (13 atoms, 640 k-points, spin-polarised): 47 s on 16 vCPUs (AMD EPYC)."]}}